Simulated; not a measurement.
{"formula": "Ba8Bi3Sb2", "space_group": "Cmmm", "property": "Mössbauer parameters", "of": {"nucleus": "121Sb"}, "method": {"name": "r²SCAN+rVV10", "program": "dft", "known_error": "In our tests its isomer shifts missed 16 measured ones by 0.5 mm/s on average, and its quadrupole couplings missed 83 measured ones of various elements, three of them Sb's, by 10% in the median."}, "notes": ["The parameters are for atoms at rest. Velocities are for the γ ray of 37.13 keV. The coupling is eQVzz, for the ground level's tabulated quadrupole moment Q of −543 mb (Stone, IAEA, INDC(NDS)-0833, 2021).", "The hyperfine field rests on the calculated magnetic order, leaves out its orbital and dipolar parts, and isn't given as a value. At Sb in Pd₂MnSb it was 15% too large (Phys. Rev. C 13, OSTI 7362589).", "The isomer shift is against InSb, from the density at the nucleus by a straight line that is fitted to the measured shifts of 16 sites. In our tests that line put InSb itself at +0.47 mm/s, and not at zero. How well it ranks similar crystals hasn't been tested.", "Spin–orbit coupling is left out, which can move the gradients at and beside Bi and Sb. In our tests it moved some heavy elements' by next to nothing, and Bi's in Bi₂Se₃ by over half.", "The gradients are those of the magnetic state, whose order, uneven filling of the orbitals or slight distortion can give a site a gradient or an asymmetry that the structure's symmetry forbids."], "caution": "The crystal's structure or ground state is in some doubt; see the notes after the results.", "values": {"sites": {"Sb": {"isomer_shift_mm_per_s": 0.98, "quadrupole_coupling_mm_per_s": 2.05, "Vzz_1e21_V_per_m2": -4.67, "asymmetry": 0.32, "Vzz_axis": "along b", "contact_hyperfine_field_T": null}}}, "structure": {"cell": {"a": 11.921, "b": 16.852, "c": 5.933}, "sites": [["Ba", "4i", 0, 0.1304, 0], ["Ba", "4i", 0, 0.3838, 0], ["Ba", "8q", 0.2365, 0.3759, 0.5], ["Bi", "2c", 0.5, 0, 0.5], ["Bi", "4g", 0.2281, 0, 0], ["Sb", "4j", 0, 0.2387, 0.5]], "relaxed_in": "r²SCAN+rVV10", "starting_structure": "a calculated one from the Alexandria database"}, "ground_state": {"method": "r²SCAN+rVV10", "program": "dft", "energy_above_hull_meV_per_atom": 88, "magnetic_order": "ferromagnetic", "kind_of_order_is_decided_in_this_method": false}, "notes_on_the_results": {"notes": ["At Sb the calculation gives a contact hyperfine field of +2.8 T, counted as positive along the crystal's net spin moment.", "By Löwdin's projections, Sb's valence shell holds 1.56 s and 4.03 p electrons, of which the p orbital along the axis of Vzz holds 1.36 electrons, and the two across it 1.33 each on average. These counts move charge from anions to cations, so they compare only between sites with like neighbours, and to about 0.03 electron. In our tests an imbalance of under 0.2 electron followed the gradient poorly. In a few test crystals an s electron was worth about −19 mm/s of shift, and a p electron +1.", "The remaining notes are on the crystal's structure and ground state.", "The magnetic order is undecided, since the lowest states are too close to rank with confidence. DFT often gives a metal weak moments that the real one lacks, so this one's may not be real."]}, "run_times": {"this_property": ["r²SCAN+rVV10 single point with electric field gradients, 2 runs (13 atoms, spin-polarised): 67 s (144 k-points) and 1.8 min (336 k-points) on 16 vCPUs (AMD EPYC).", "r²SCAN+rVV10 single point (13 atoms, 144 k-points, spin-polarised): 76 s on 16 vCPUs (AMD EPYC).", "Together these used 67 vCPU-minutes."]}}